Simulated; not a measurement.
{"material": "amorphous Si₀.₇Hf₀.₃O₁.₂₂N₀.₅₂ on Si", "family": "amorphous insulators on silicon, germanium and other cubic channels", "design": {"channel": "Si", "host": "Si", "guest": "Hf", "share": 0.3, "nitrogen": 0.3}, "what": "one periodic stack of amorphous Si₀.₇Hf₀.₃O₁.₂₂N₀.₅₂ and Si(001), with two interfaces", "formula": "Hf14N28O68Si121", "method": "A stack is periodic, with two abrupt interfaces on Si(001), and has no native oxide, interlayer, hydrogen or fixed charge. The insulator has just enough extra anions to take the electrons of the faces' cut bonds. The insulator was melted and quenched between the faces by the learned potential PET-MAD, with every mass set to 25 u, under restraints that keep the channel whole, its back bonds free of anions, the anions apart and the film unpolarised. Then r²SCAN relaxed it for up to about eight steps at one k-point, with the channel's inner planes held, and lined up the two sides by the potentials at their atoms. The insulator's edges are medians over 6 cells of the glass alone, which PET-MAD quenched and r²SCAN relaxed. They are from PBE0 with 1/ε∞ of exact exchange, in one snapshot of PET-MAD's zero-point and 300 K vibrations. The channel's edges are HSE06's at r²SCAN's lattice, with the valence edge raised as spin–orbit coupling raises r²SCAN's. The code is our DFT code, but for the channel's lattice and spin–orbit shift and the glass's ε∞, which are VASP's.", "check_against_measurements": {"summary": "This method failed its check, against internal photoemission from one group on 12 channels and photoemission from seven groups on silicon. Between channels, a change in the insulator's conduction edge over the channel's valence edge was 0.68 eV off (root mean square), where 0.5 was allowed and predicting no change gives 0.70. A change of insulator was 0.69 eV off for electrons, against 0.64, and 0.87 for holes, against 0.92. Without silica, both were about twice as far off as predicting no change. Against internal photoemission, the conduction edges of insulators other than silica lay 0.5 eV too low on silicon, on average, and 0.5 eV too high on germanium. Barriers for holes were 0.7 eV too high on average, and Al₂O₃'s and HfO₂'s on silicon 0.9 to 2.3 eV too high. Nine of the alloy channels weren't compared, SiGe among them. The channel's gap, which the barrier for electrons subtracts, is unchecked, as are the density, the permittivity and the bonds.", "properties": {}}, "caveats": ["The potential feels no long-range field, and it sets where the ions near the interface end up, and so the interface's dipole. Melting eight pairs again in r²SCAN moved their mean barriers by up to 0.7 eV, and the standard errors leave that out.", "A stack has a gap if r²SCAN gives it over 0.3 eV at its one k-point. The others are averaged in, and the mean is unsound if they are the majority.", "By our own rule, a cell is partly crystallised if its cations' strongest Bragg peak is over half a perfect crystal's. Glassy ones have 0.15 to 0.4 of it, and some lie between.", "The hybrid's gaps of these glasses can miss those of real films by about 2 eV either way. Silica's is 9.9 eV against a measured 8.9 (Afanas'ev and Stesmans, 2000)."], "against_photoemission": "This very pair wasn't compared. In the check's Si₀.₅₇Hf₀.₄₃O₁.₂₆N₀.₄₉ on Si, the insulator's conduction edge over the channel's valence edge is 0.38 eV above one group's measured value, and the barrier for holes is 0.60 eV above one group's measured value. Nitrogen moves the valence edge, and this design may miss by another amount.", "this_stack": {"electron_barrier_ev": 1.3, "hole_barrier_ev": 3.805, "r2scan_gap_at_one_k_point_ev": 0.116}, "mean_of_all_stacks": {"electron_barrier_ev": 1.901, "hole_barrier_ev": 3.204, "percent_with_a_gap": 60.0}, "partly_crystallised": false, "strongest_bragg_peak_of_the_cations": 0.193, "mean_atom_of_the_channel_faces": {"bonds_to_insulator_anions": 1.938, "bonds_to_insulator_cations": 0.125, "bonds_along_the_face": 0.0, "share_with_under_four_bonds": 0.062}, "largest_force_left_ev_angstrom": 0.6, "quench_ps": 13.8, "structure_from_learned_potential": {"lattice_angstrom": [[10.88, 0.0, 0.0], [0.0, 10.88, 0.0], [0.0, 0.0, 32.091]], "sites_fractional": [["Si", 0.9904, 0.9572, 0.4272], ["Si", 0.2546, 0.3177, 0.4354], ["Si", 0.0258, 0.5461, 0.4275], ["Si", 0.2438, 0.7366, 0.4187], ["Si", 0.5046, 0.9989, 0.4212], ["Si", 0.7395, 0.1957, 0.4304], ["Si", 0.4959, 0.4857, 0.4305], ["Si", 0.7707, 0.7743, 0.4131], ["Si", 0.1216, 0.3935, 0.3837], ["Si", 0.3573, 0.1357, 0.3914], ["Si", 0.1262, 0.8683, 0.3786], ["Si", 0.3842, 0.6146, 0.3816], ["Si", 0.6323, 0.3629, 0.3898], ["Si", 0.8919, 0.119, 0.3853], ["Si", 0.6162, 0.8732, 0.3758], ["Si", 0.8827, 0.6269, 0.3784], ["Si", 0.003, 0.2541, 0.3418], ["Si", 0.2504, 0.0065, 0.3418], ["Si", 0.0016, 0.7506, 0.3359], ["Si", 0.2526, 0.501, 0.3387], ["Si", 0.4972, 0.2479, 0.3441], ["Si", 0.755, 0.0042, 0.3394], ["Si", 0.4952, 0.7435, 0.3373], ["Si", 0.7484, 0.4928, 0.342], ["Si", 0.125, 0.125, 0.2966], ["Si", 0.375, 0.375, 0.2966], ["Si", 0.125, 0.625, 0.2966], ["Si", 0.375, 0.875, 0.2966], ["Si", 0.625, 0.125, 0.2966], ["Si", 0.875, 0.375, 0.2966], ["Si", 0.625, 0.625, 0.2966], ["Si", 0.875, 0.875, 0.2966], ["Si", 0.0, 0.0, 0.2543], ["Si", 0.25, 0.25, 0.2543], ["Si", 0.0, 0.5, 0.2543], ["Si", 0.25, 0.75, 0.2543], ["Si", 0.5, 0.0, 0.2543], ["Si", 0.75, 0.25, 0.2543], ["Si", 0.5, 0.5, 0.2543], ["Si", 0.75, 0.75, 0.2543], ["Si", 0.125, 0.375, 0.2119], ["Si", 0.375, 0.125, 0.2119], ["Si", 0.125, 0.875, 0.2119], ["Si", 0.375, 0.625, 0.2119], ["Si", 0.625, 0.375, 0.2119], ["Si", 0.875, 0.125, 0.2119], ["Si", 0.625, 0.875, 0.2119], ["Si", 0.875, 0.625, 0.2119], ["Si", 0.0, 0.25, 0.1695], ["Si", 0.25, 0.0, 0.1695], ["Si", 0.0, 0.75, 0.1695], ["Si", 0.25, 0.5, 0.1695], ["Si", 0.5, 0.25, 0.1695], ["Si", 0.75, 0.0, 0.1695], ["Si", 0.5, 0.75, 0.1695], ["Si", 0.75, 0.5, 0.1695], ["Si", 0.125, 0.125, 0.1271], ["Si", 0.375, 0.375, 0.1271], ["Si", 0.125, 0.625, 0.1271], ["Si", 0.375, 0.875, 0.1271], ["Si", 0.625, 0.125, 0.1271], ["Si", 0.875, 0.375, 0.1271], ["Si", 0.625, 0.625, 0.1271], ["Si", 0.875, 0.875, 0.1271], ["Si", 0.0156, 0.9922, 0.0855], ["Si", 0.2501, 0.2446, 0.0815], ["Si", 0.9987, 0.5014, 0.083], ["Si", 0.2449, 0.7526, 0.0851], ["Si", 0.4975, 0.007, 0.0856], ["Si", 0.7512, 0.2484, 0.0845], ["Si", 0.511, 0.4867, 0.0885], ["Si", 0.7547, 0.7492, 0.0851], ["Si", 0.1353, 0.3882, 0.0393], ["Si", 0.3809, 0.1203, 0.0365], ["Si", 0.1333, 0.8767, 0.0357], ["Si", 0.3822, 0.6176, 0.0544], ["Si", 0.6159, 0.3585, 0.0408], ["Si", 0.8909, 0.1229, 0.0478], ["Si", 0.6373, 0.8929, 0.0478], ["Si", 0.874, 0.6252, 0.039], ["Si", 0.0083, 0.2498, 0.0061], ["Si", 0.3162, 0.9518, 0.9921], ["Si", 0.9691, 0.7829, 0.9969], ["Si", 0.2931, 0.4981, 0.0028], ["Si", 0.4678, 0.2729, 0.9911], ["Si", 0.781, 0.997, 0.0038], ["Si", 0.5153, 0.7429, 0.0188], ["Si", 0.7067, 0.52, 0.0055], ["O", 0.7259, 0.4019, 0.7496], ["Si", 0.8111, 0.3454, 0.6031], ["Si", 0.822, 0.27, 0.5169], ["N", 0.9667, 0.5036, 0.4754], ["N", 0.9377, 0.899, 0.6384], ["Si", 0.9554, 0.2849, 0.8448], ["Hf", 0.9042, 0.8493, 0.7085], ["Hf", 0.674, 0.708, 0.7799], ["O", 0.2753, 0.8696, 0.7372], ["O", 0.6691, 0.6345, 0.5395], ["N", 0.2376, 0.6579, 0.7636], ["O", 0.4127, 0.3322, 0.7032], ["O", 0.6877, 0.0793, 0.8624], ["O", 0.8222, 0.884, 0.5137], ["N", 0.3747, 0.3884, 0.9815], ["Si", 0.0438, 0.2106, 0.9086], ["O", 0.2459, 0.3382, 0.7626], ["Hf", 0.6342, 0.0852, 0.9228], ["Si", 0.5116, 0.8723, 0.8202], ["N", 0.6616, 0.8474, 0.829], ["O", 0.7465, 0.3898, 0.5024], ["N", 0.3244, 0.1207, 0.7516], ["Hf", 0.7739, 0.5602, 0.4898], ["O", 0.1166, 0.9106, 0.8488], ["Si", 0.0571, 0.4046, 0.5037], ["Si", 0.6469, 0.6128, 0.9404], ["O", 0.4939, 0.0041, 0.7969], ["N", 0.3059, 0.6402, 0.5918], ["O", 0.8177, 0.7794, 0.7551], ["Si", 0.763, 0.843, 0.9327], ["O", 0.1824, 0.5076, 0.8366], ["O", 0.14, 0.6397, 0.4386], ["Si", 0.4061, 0.1212, 0.8007], ["N", 0.6091, 0.6443, 0.9919], ["O", 0.7003, 0.1612, 0.7005], ["Si", 0.7632, 0.9511, 0.8485], ["O", 0.3361, 0.9793, 0.9417], ["O", 0.8942, 0.0236, 0.7236], ["N", 0.5661, 0.55, 0.4722], ["O", 0.7105, 0.3061, 0.6382], ["O", 0.7116, 0.4816, 0.9541], ["Hf", 0.5769, 0.7224, 0.675], ["Si", 0.4306, 0.5488, 0.5983], ["Si", 0.1837, 0.1296, 0.6549], ["O", 0.729, 0.5743, 0.8166], ["O", 0.4229, 0.8829, 0.8633], ["O", 0.413, 0.7107, 0.7018], ["O", 0.7376, 0.8332, 0.6751], ["O", 0.0476, 0.7482, 0.9554], ["O", 0.526, 0.6439, 0.9133], ["O", 0.9472, 0.1558, 0.8723], ["Si", 0.0481, 0.9393, 0.6036], ["O", 0.8525, 0.8946, 0.4263], ["O", 0.0204, 0.7427, 0.5351], ["N", 0.3202, 0.8282, 0.449], ["N", 0.8004, 0.4952, 0.5918], ["O", 0.9984, 0.2207, 0.9574], ["O", 0.0759, 0.0711, 0.7903], ["O", 0.8923, 0.5144, 0.6946], ["Si", 0.4555, 0.0247, 0.6529], ["O", 0.3164, 0.9333, 0.5285], ["Si", 0.786, 0.9094, 0.6323], ["O", 0.2588, 0.7757, 0.9139], ["N", 0.8168, 0.3521, 0.8342], ["Hf", 0.3532, 0.8257, 0.5758], ["O", 0.9546, 0.5592, 0.8526], ["O", 0.1108, 0.4657, 0.5504], ["O", 0.935, 0.4993, 0.7747], ["N", 0.7855, 0.1636, 0.4813], ["Si", 0.5205, 0.6126, 0.5168], ["O", 0.3028, 0.0321, 0.6694], ["O", 0.5121, 0.9421, 0.4708], ["N", 0.6973, 0.0412, 0.6286], ["O", 0.4765, 0.5087, 0.5515], ["O", 0.0477, 0.3087, 0.805], ["O", 0.7528, 0.1454, 0.7766], ["Si", 0.1418, 0.7629, 0.7423], ["Si", 0.0798, 0.495, 0.8723], ["Si", 0.3937, 0.8604, 0.4916], ["O", 0.7613, 0.6961, 0.9241], ["N", 0.0741, 0.5493, 0.6328], ["Si", 0.3775, 0.2763, 0.7479], ["O", 0.8848, 0.9533, 0.8193], ["O", 0.4126, 0.8241, 0.9884], ["Si", 0.683, 0.5824, 0.5874], ["N", 0.613, 0.902, 0.9352], ["O", 0.7487, 0.709, 0.4573], ["O", 0.1607, 0.8336, 0.5999], ["N", 0.0517, 0.7186, 0.703], ["N", 0.477, 0.9189, 0.6158], ["Hf", 0.45, 0.808, 0.921], ["O", 0.9712, 0.2945, 0.521], ["O", 0.1583, 0.1193, 0.9104], ["O", 0.3817, 0.3922, 0.4449], ["N", 0.6011, 0.0333, 0.5444], ["O", 0.0017, 0.9709, 0.5573], ["N", 0.5649, 0.6181, 0.6195], ["O", 0.6378, 0.6395, 0.7217], ["Si", 0.8686, 0.4185, 0.7332], ["N", 0.4781, 0.2604, 0.789], ["O", 0.1732, 0.3406, 0.479], ["N", 0.4955, 0.176, 0.6476], ["Hf", 0.6916, 0.9989, 0.4949], ["Si", 0.9691, 0.878, 0.5188], ["O", 0.4152, 0.4243, 0.6262], ["Hf", 0.6743, 0.292, 0.7945], ["O", 0.6265, 0.0899, 0.433], ["Hf", 0.248, 0.9881, 0.8817], ["O", 0.1208, 0.0649, 0.6164], ["O", 0.7841, 0.2488, 0.5653], ["Si", 0.0287, 0.9445, 0.8099], ["N", 0.0413, 0.3505, 0.8855], ["Hf", 0.1449, 0.4897, 0.7768], ["Si", 0.17, 0.6805, 0.9381], ["O", 0.323, 0.1077, 0.8418], ["Si", 0.8547, 0.5001, 0.8211], ["O", 0.1131, 0.4758, 0.7142], ["Hf", 0.1201, 0.6527, 0.5805], ["O", 0.1145, 0.1222, 0.6979], ["O", 0.4814, 0.9671, 0.7012], ["N", 0.9217, 0.271, 0.73], ["N", 0.8479, 0.8729, 0.9785], ["O", 0.1208, 0.5663, 0.9127], ["Si", 0.3704, 0.7308, 0.7495], ["O", 0.8257, 0.9134, 0.894], ["O", 0.7519, 0.1004, 0.9678], ["Si", 0.6576, 0.1748, 0.6524], ["N", 0.2418, 0.267, 0.641], ["Si", 0.343, 0.9972, 0.7203], ["Si", 0.82, 0.1497, 0.7306], ["Hf", 0.0931, 0.2053, 0.7527], ["O", 0.7089, 0.8411, 0.5949], ["O", 0.2448, 0.6171, 0.976], ["Si", 0.0346, 0.568, 0.6844], ["N", 0.4779, 0.7593, 0.7849], ["O", 0.9505, 0.3095, 0.6197], ["O", 0.0311, 0.9366, 0.4762], ["N", 0.4511, 0.7482, 0.5247], ["Si", 0.3923, 0.3011, 0.653], ["Si", 0.6149, 0.9648, 0.5884], ["O", 0.5191, 0.2007, 0.9497], ["O", 0.0508, 0.846, 0.7708], ["Hf", 0.1066, 0.3806, 0.6093]]}, "structure_after_r2scan": {"lattice_angstrom": [[10.88, 0.0, 0.0], [0.0, 10.88, 0.0], [0.0, 0.0, 32.091]], "sites_fractional": [["Si", 0.9799, 0.9554, 0.4248], ["Si", 0.2555, 0.3045, 0.4323], ["Si", 0.0397, 0.5538, 0.4274], ["Si", 0.2486, 0.7452, 0.412], ["Si", 0.452, 0.9571, 0.4204], ["Si", 0.7254, 0.2033, 0.4256], ["Si", 0.4814, 0.4902, 0.4274], ["Si", 0.7656, 0.7572, 0.4158], ["Si", 0.1215, 0.3919, 0.384], ["Si", 0.3566, 0.1303, 0.3898], ["Si", 0.1209, 0.8745, 0.3764], ["Si", 0.3795, 0.6137, 0.3774], ["Si", 0.6251, 0.3695, 0.3882], ["Si", 0.8829, 0.1198, 0.3845], ["Si", 0.608, 0.866, 0.3809], ["Si", 0.8839, 0.6208, 0.3792], ["Si", 0.0009, 0.2527, 0.3418], ["Si", 0.2492, 0.0073, 0.3398], ["Si", 0.998, 0.7481, 0.3359], ["Si", 0.2481, 0.4976, 0.3372], ["Si", 0.4955, 0.2482, 0.3434], ["Si", 0.7481, 0.9965, 0.3409], ["Si", 0.4968, 0.7433, 0.3364], ["Si", 0.7485, 0.4916, 0.3413], ["Si", 0.125, 0.125, 0.2966], ["Si", 0.375, 0.375, 0.2966], ["Si", 0.125, 0.625, 0.2966], ["Si", 0.375, 0.875, 0.2966], ["Si", 0.625, 0.125, 0.2966], ["Si", 0.875, 0.375, 0.2966], ["Si", 0.625, 0.625, 0.2966], ["Si", 0.875, 0.875, 0.2966], ["Si", 0.0, 0.0, 0.2543], ["Si", 0.25, 0.25, 0.2543], ["Si", 0.0, 0.5, 0.2543], ["Si", 0.25, 0.75, 0.2543], ["Si", 0.5, 0.0, 0.2543], ["Si", 0.75, 0.25, 0.2543], ["Si", 0.5, 0.5, 0.2543], ["Si", 0.75, 0.75, 0.2543], ["Si", 0.125, 0.375, 0.2119], ["Si", 0.375, 0.125, 0.2119], ["Si", 0.125, 0.875, 0.2119], ["Si", 0.375, 0.625, 0.2119], ["Si", 0.625, 0.375, 0.2119], ["Si", 0.875, 0.125, 0.2119], ["Si", 0.625, 0.875, 0.2119], ["Si", 0.875, 0.625, 0.2119], ["Si", 0.0, 0.25, 0.1695], ["Si", 0.25, 0.0, 0.1695], ["Si", 0.0, 0.75, 0.1695], ["Si", 0.25, 0.5, 0.1695], ["Si", 0.5, 0.25, 0.1695], ["Si", 0.75, 0.0, 0.1695], ["Si", 0.5, 0.75, 0.1695], ["Si", 0.75, 0.5, 0.1695], ["Si", 0.125, 0.125, 0.1271], ["Si", 0.375, 0.375, 0.1271], ["Si", 0.125, 0.625, 0.1271], ["Si", 0.375, 0.875, 0.1271], ["Si", 0.625, 0.125, 0.1271], ["Si", 0.875, 0.375, 0.1271], ["Si", 0.625, 0.625, 0.1271], ["Si", 0.875, 0.875, 0.1271], ["Si", 0.0139, 0.995, 0.0847], ["Si", 0.2478, 0.2467, 0.0812], ["Si", 0.9956, 0.5038, 0.0826], ["Si", 0.2426, 0.7541, 0.0844], ["Si", 0.4962, 0.009, 0.0854], ["Si", 0.7483, 0.252, 0.0839], ["Si", 0.5062, 0.4912, 0.0872], ["Si", 0.7519, 0.7518, 0.0844], ["Si", 0.1335, 0.3926, 0.0385], ["Si", 0.3797, 0.1242, 0.0361], ["Si", 0.1275, 0.8769, 0.034], ["Si", 0.3773, 0.6211, 0.0518], ["Si", 0.6137, 0.3641, 0.039], ["Si", 0.8873, 0.1247, 0.0467], ["Si", 0.6333, 0.8956, 0.0464], ["Si", 0.8693, 0.6271, 0.0375], ["Si", 0.0048, 0.254, 0.0056], ["Si", 0.3092, 0.9598, 0.9913], ["Si", 0.9619, 0.7823, 0.9948], ["Si", 0.2885, 0.5018, 0.9997], ["Si", 0.4639, 0.2786, 0.9907], ["Si", 0.7775, 0.9989, 0.0026], ["Si", 0.5086, 0.7492, 0.0172], ["Si", 0.7004, 0.527, 0.0028], ["O", 0.7048, 0.4141, 0.7484], ["Si", 0.7857, 0.3652, 0.5965], ["Si", 0.8159, 0.298, 0.5109], ["N", 0.9984, 0.5163, 0.4777], ["N", 0.9109, 0.9107, 0.6359], ["Si", 0.9416, 0.3001, 0.8435], ["Hf", 0.8832, 0.865, 0.7057], ["Hf", 0.6597, 0.7221, 0.7801], ["O", 0.2563, 0.8821, 0.7355], ["O", 0.6563, 0.6654, 0.5359], ["N", 0.2111, 0.6739, 0.7636], ["O", 0.3919, 0.3456, 0.7011], ["O", 0.6738, 0.0951, 0.8597], ["O", 0.7931, 0.908, 0.506], ["N", 0.3721, 0.3932, 0.9784], ["Si", 0.0315, 0.2221, 0.9073], ["O", 0.2222, 0.3506, 0.758], ["Hf", 0.6281, 0.0939, 0.9221], ["Si", 0.4934, 0.8855, 0.8189], ["N", 0.6447, 0.8648, 0.8262], ["O", 0.7685, 0.4329, 0.4971], ["N", 0.3057, 0.1332, 0.7486], ["Hf", 0.8311, 0.5964, 0.5067], ["O", 0.1042, 0.9247, 0.8433], ["Si", 0.0682, 0.3982, 0.502], ["Si", 0.6378, 0.6219, 0.9381], ["O", 0.4712, 0.0135, 0.7932], ["N", 0.2891, 0.6477, 0.5876], ["O", 0.7935, 0.7971, 0.7515], ["Si", 0.7543, 0.8513, 0.9305], ["O", 0.2075, 0.4862, 0.8312], ["O", 0.1492, 0.6566, 0.4371], ["Si", 0.3858, 0.1326, 0.7988], ["N", 0.6017, 0.6515, 0.9893], ["O", 0.6769, 0.1918, 0.6963], ["Si", 0.7477, 0.9661, 0.8466], ["O", 0.329, 0.9917, 0.9407], ["O", 0.8611, 0.0394, 0.7179], ["N", 0.5189, 0.5747, 0.4676], ["O", 0.6806, 0.323, 0.6299], ["O", 0.7044, 0.4909, 0.9508], ["Hf", 0.5557, 0.7318, 0.6764], ["Si", 0.4142, 0.5617, 0.5994], ["Si", 0.1618, 0.1298, 0.6534], ["O", 0.7379, 0.6027, 0.8177], ["O", 0.4091, 0.8949, 0.8622], ["O", 0.3903, 0.7163, 0.7026], ["O", 0.7138, 0.843, 0.6724], ["O", 0.0341, 0.7386, 0.9526], ["O", 0.5166, 0.6547, 0.9107], ["O", 0.9286, 0.1735, 0.8716], ["Si", 0.022, 0.943, 0.601], ["O", 0.8535, 0.8769, 0.4217], ["O", 0.9646, 0.7373, 0.5321], ["N", 0.3358, 0.8485, 0.4403], ["N", 0.774, 0.5149, 0.5828], ["O", 0.9882, 0.2398, 0.9558], ["O", 0.0535, 0.0893, 0.7855], ["O", 0.872, 0.5265, 0.6895], ["Si", 0.4387, 0.035, 0.6502], ["O", 0.2831, 0.9352, 0.5241], ["Si", 0.7586, 0.9228, 0.6301], ["O", 0.2438, 0.7952, 0.9125], ["N", 0.8056, 0.3711, 0.832], ["Hf", 0.3291, 0.8364, 0.573], ["O", 0.9875, 0.5553, 0.8352], ["O", 0.1095, 0.4581, 0.5514], ["O", 0.9121, 0.5126, 0.7673], ["N", 0.766, 0.1939, 0.4776], ["Si", 0.517, 0.6359, 0.5125], ["O", 0.2837, 0.0384, 0.6675], ["O", 0.4914, 0.963, 0.4721], ["N", 0.6679, 0.0547, 0.6279], ["O", 0.4972, 0.5305, 0.5556], ["O", 0.0254, 0.3218, 0.8012], ["O", 0.7314, 0.1646, 0.7726], ["Si", 0.1211, 0.7781, 0.7397], ["Si", 0.1008, 0.4926, 0.8658], ["Si", 0.378, 0.8721, 0.4905], ["O", 0.7506, 0.7056, 0.9202], ["N", 0.0581, 0.5585, 0.6305], ["Si", 0.3557, 0.2898, 0.7461], ["O", 0.8678, 0.9696, 0.8164], ["O", 0.404, 0.8292, 0.9863], ["Si", 0.641, 0.5873, 0.5806], ["N", 0.6038, 0.9097, 0.9327], ["O", 0.7665, 0.6865, 0.4608], ["O", 0.1305, 0.833, 0.5954], ["N", 0.0323, 0.732, 0.6998], ["N", 0.4516, 0.9335, 0.6113], ["Hf", 0.4412, 0.8177, 0.9204], ["O", 0.9676, 0.2976, 0.5168], ["O", 0.1386, 0.1222, 0.908], ["O", 0.3804, 0.3818, 0.4399], ["N", 0.5761, 0.0618, 0.5425], ["O", 0.9753, 0.9703, 0.5545], ["N", 0.5454, 0.6294, 0.6216], ["O", 0.6187, 0.6485, 0.7226], ["Si", 0.8447, 0.4317, 0.7283], ["N", 0.4584, 0.2718, 0.7866], ["O", 0.1796, 0.3256, 0.4781], ["N", 0.4707, 0.1885, 0.6449], ["Hf", 0.6659, 0.0334, 0.4915], ["Si", 0.936, 0.8847, 0.5151], ["O", 0.3859, 0.432, 0.623], ["Hf", 0.656, 0.3064, 0.7943], ["O", 0.6266, 0.0903, 0.4289], ["Hf", 0.2334, 0.9919, 0.881], ["O", 0.1031, 0.0644, 0.6137], ["O", 0.7675, 0.2718, 0.5579], ["Si", 0.0117, 0.9624, 0.8063], ["N", 0.0385, 0.3603, 0.8822], ["Hf", 0.1185, 0.5041, 0.7772], ["Si", 0.1627, 0.6879, 0.9345], ["O", 0.3036, 0.1147, 0.8397], ["Si", 0.8525, 0.513, 0.816], ["O", 0.0943, 0.4891, 0.7126], ["Hf", 0.1039, 0.652, 0.5784], ["O", 0.0884, 0.1211, 0.6956], ["O", 0.4636, 0.975, 0.6984], ["N", 0.9012, 0.2859, 0.7243], ["N", 0.8436, 0.8769, 0.9753], ["O", 0.1249, 0.589, 0.9007], ["Si", 0.3486, 0.7398, 0.7504], ["O", 0.8122, 0.9253, 0.8912], ["O", 0.7478, 0.1014, 0.966], ["Si", 0.632, 0.1939, 0.6483], ["N", 0.2177, 0.2695, 0.6407], ["Si", 0.3263, 0.0078, 0.7186], ["Si", 0.7953, 0.1686, 0.726], ["Hf", 0.0729, 0.2228, 0.748], ["O", 0.6863, 0.8625, 0.5905], ["O", 0.241, 0.6148, 0.9691], ["Si", 0.0164, 0.5804, 0.6825], ["N", 0.4597, 0.7696, 0.7844], ["O", 0.9227, 0.3279, 0.6155], ["O", 0.0172, 0.9305, 0.4746], ["N", 0.4323, 0.7627, 0.5242], ["Si", 0.3674, 0.3102, 0.6516], ["Si", 0.5905, 0.9841, 0.5847], ["O", 0.5154, 0.2078, 0.9485], ["O", 0.0278, 0.8666, 0.7654], ["Hf", 0.0861, 0.3839, 0.6095]]}, "definitions": "The barrier for holes is the channel's valence edge less the insulator's, and that for electrons is the insulator's conduction edge less the channel's. By our own rule, the glass's valence edge passes over one filled level for every 20 anions, which in oxides usually puts it 0.2 to 0.7 eV under the highest, and with nitrogen can put it further. Its conduction edge passes over up to as many empty levels that are spread over fewer than ten atoms.", "run_times": ["r²SCAN and HSE06 on the channel's crystal in our DFT code (8 atoms): 26 s on 16 vCPUs (Intel Xeon).", "melt, quench and vibrations of the glass with PET-MAD, 6 runs (118 atoms): 1,035 to 2,835 s each on 4 vCPUs (AMD EPYC, Intel Xeon).", "r²SCAN relaxation of the glass in our DFT code, 6 runs (118 atoms): 209 to 656 s each on 16 vCPUs (AMD EPYC, Intel Xeon).", "levels of the glass in our DFT code, once with HSE06 and twice with dielectric-dependent PBE0, 6 runs (118 atoms): 405 to 1,220 s each on 16 vCPUs (AMD EPYC, Intel Xeon).", "melt and quench of the insulator on the channel with PET-MAD, 10 runs (231 atoms): 681 to 1,693 s each on 16 vCPUs (AMD EPYC, Intel Xeon).", "r²SCAN relaxation of the stack in our DFT code, 10 runs (231 atoms): 125 to 315 s each on 16 vCPUs (AMD EPYC, Intel Xeon)."]}